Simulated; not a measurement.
{"formula": "Sm2CuAs3O", "space_group": "Pnma", "property": "relaxed structure and formation energy", "method": {"name": "r²SCAN", "program": "our DFT code", "known_error": "On compounds of trivalent lanthanides with 4f in the core in our tests, it missed measured volumes by 1.5% and five formation enthalpies by 0.1 eV per atom on average. Its competing phases and elements may have used any of our builds. Put on one zero, their energies agreed within 0.13 meV per atom in nine of ten, but about one magnetic run in fifty ended in another state."}, "notes": ["A learned potential took the relaxation's first steps, and DFT finished it. No distortion of lower symmetry was looked for, except any that an order of spins or orbitals brings, so the crystal may be unstable against one.", "The hull is built from a list of measured and predicted phases of these elements, in the same method. Most of those were relaxed by a learned potential and then loosely by DFT, which in a few left the potential's cell as it was.", "The states at the Fermi level are averaged over about 0.1 eV.", "A label such as Sm1 counts that element's sites, in the structure's order.", "Our list of phases has no other structure of this formula, so none was compared.", "Sm is calculated as trivalent, with its 4f electrons held in the core, so their moment and levels are left out. Its PAW file is pslibrary's, regenerated with an added f projector that was set by agreement with VASP.", "Holding 4f in the core leaves false steps in formation energy from one lanthanide to the next. In our tests against measurement, and relative to La₂O₃, the sesquioxides in plain r²SCAN are bound too weakly by 0.4 eV for each Pr, 0.25 for Nd and 0.1 for Sm, and too strongly by up to 0.1 for Tb to Er and 0.2 for Tm. Gd's and Lu's, with 4f in the valence, are 0.15 and 0.2 too weak on that scale. The steps are smaller in alloys. The energy above the hull mostly cancels these steps. A frozen 4f shell overstates the lanthanides' contraction."], "values": {"formation_energy_eV_per_atom": -1.627, "energy_above_hull_meV_per_atom": 0, "band_gap_eV": 0.0, "states_at_fermi_level_per_eV_per_atom": 0.11, "unenhanced_sommerfeld_coefficient_mJ_per_K2_per_mol_of_atoms": 0.25, "density_g_per_cm3": 7.34, "volume_Å3_per_atom": 19.56, "magnetic_order_without_4f_moments": "none", "dimensions_of_bonding": 3, "is_polar": false, "nearest_neighbours_Å": {"Sm–O": 2.29, "Cu–As": 2.5, "As–As": 2.57, "Sm–As": 3.0}, "neighbours": {"Sm1": "4 O (2 at 2.29 and 2 at 2.30 Å) and 4 As (1 at 3.19, 1 at 3.20 and 2 at 3.25 Å) [distorted SmO₄As₄ cube]", "Sm2": "8 As at 3.00 to 3.16 Å and 4 Cu (2 at 3.25 and 2 at 3.26 Å)", "Cu": "4 As at 2.50 Å, 4 Cu at 2.81 Å and 4 Sm (2 at 3.25 and 2 at 3.26 Å) [CuAs₄ tetrahedron, angles 105 to 112°]", "As1 and As3": "4 As (2 at 2.57 and 2 at 3.07 Å, the nearest two 101° apart) and 4 Sm at 3.04 to 3.25 Å", "As2": "4 Cu at 2.50 Å and 4 Sm (2 at 3.00 and 2 at 3.01 Å)", "O": "4 Sm (2 at 2.29 and 2 at 2.30 Å)"}, "shortest_distances_of_other_pairs_Å": {"Sm–Sm": 3.63}, "lowest_mixture_of_other_formulas": [{"formula": "SmCuAs2", "space_group": "Cmce", "share_of_atoms": 0.571, "formation_energy_eV_per_atom": -0.962, "structure_is_by_analogy": true}, {"formula": "SmAsO", "space_group": "Imm2", "share_of_atoms": 0.429, "formation_energy_eV_per_atom": -2.497, "structure_is_by_analogy": true}], "energy_above_that_mixture_meV_per_atom": -7}, "structure": {"cell": {"a": 34.643, "b": 3.966, "c": 3.986}, "sites": [["Sm", "4c", 0.0333, 0.25, 0.2494], ["Sm", "4c", 0.3245, 0.25, 0.186], ["Cu", "4c", 0.25, 0.25, 0.685], ["As", "4c", 0.1054, 0.25, 0.751], ["As", "4c", 0.2062, 0.25, 0.1854], ["As", "4c", 0.3932, 0.25, 0.6626], ["O", "4c", 0.5, 0.25, 0.7511]], "relaxed_in": "r²SCAN", "before_relaxation": {"source": "a calculated one from the Materials Project", "space_group": "Pnma", "cell": {"a": 34.823, "b": 3.991, "c": 4}, "sites": [["Sm", "4c", 0.0331, 0.25, 0.2488], ["Sm", "4c", 0.3242, 0.25, 0.192], ["Cu", "4c", 0.25, 0.25, 0.6916], ["As", "4c", 0.1059, 0.25, 0.7487], ["As", "4c", 0.2055, 0.25, 0.1909], ["As", "4c", 0.393, 0.25, 0.669], ["O", "4c", 0.4999, 0.25, 0.7513]]}}, "notes_on_the_results": {"notes": ["Through its 4 As and 4 O, Sm1 shares edges with 12 Sm. Through its 8 As, Sm2 shares faces with 4 Sm, edges with 4 Sm and 4 Cu, and corners with 4 Sm and 8 Cu. Through its 4 As, Cu shares edges with 4 Sm and 4 Cu, and corners with 8 Sm and 4 Cu (Cu–As–Cu 105 to 106°).", "The formation energy is relative to rhombohedral Sm, fcc Cu, black As (not its usual form) and O₂ molecules.", "The relaxed crystal is itself among the listed phases, one from the Materials Project, and the Materials Project or the COD lists a sample in its space group.", "No lower state came from starting with parallel spins."]}, "run_times": {"relaxation_and_ground_state": ["The learned potential PET-OMat, first guess at the structure, which DFT may not use (28 atoms): 10 s on 4 vCPUs (AMD EPYC).", "Our DFT code, r²SCAN single point (28 atoms, 30 k-points, spin-polarised): 60 s on 4 vCPUs (Intel Xeon 6975P-C).", "Our DFT code, r²SCAN single point, 4 runs (28 atoms): from 27 s (70 k-points, spin-polarised, light settings) to 56 s (162 k-points) on 16 vCPUs (AMD EPYC), summing to 2.4 min.", "Our DFT code, r²SCAN relaxation, 2 runs (28 atoms): 67 s (80 k-points, 7 steps) and 85 s (162 k-points, 6 steps) on 16 vCPUs.", "Our DFT code, r²SCAN single point with band energies (28 atoms, 90 k-points, bands at 133 k-points): 4.0 min on 4 vCPUs (Intel Xeon).", "Together these used 99 vCPU-minutes."]}}